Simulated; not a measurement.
{"formula": "SrInSn4", "space_group": "F-43m", "property": "orbital make-up of the electronic states", "method": {"name": "r²SCAN, with Löwdin's projections of the states", "program": "our DFT code", "known_error": "In our tests on 61 crystals, our DFT code and VASP agreed within 0.05 eV on a centre and 1 point on a share nine times in ten, but another choice of orbitals often changes a share by 10 to 60% of itself, and typically moves a centre by 0.1 eV, or by 0.3 for an early metal's d and 0.7 for a metal's p."}, "notes": ["Our DFT code projects the states on free atoms' orbitals, made orthogonal by Löwdin's method, and our own script averages over energy, so counts and shares are approximate.", "A shell's centre is the mean energy of the middle 80% of its filled states, over all its element's atoms, and its marks are the means around their 10% and 90% points. Its count includes its share of the bonds, so a formally empty shell has one too.", "Energies are from the Fermi level, and states are counted down to −17 eV. A shell may have gaps between its marks, so its centre is a mean and needn't be a level. Weight in a distant band can pull a mark far out, and the centre too.", "Densities of states are of both spins, and are converged to about 5%, except beside narrow peaks and in dips. Those at the Fermi level are averaged over about 0.1 eV, so beside a steep edge they take in its tail.", "The rest of the states lies in shells that aren't named, such as most elements' outer s, or in no orbital, as between the atoms. Most metals' empty p shells aren't projected on, so their neighbours' counts and shares take in part of that weight.", "The empty d shell of Sr is projected on for the shares, and not for the counts.", "The d shell of Sr is wide enough to take in part of the neighbours' states, so its weight at the Fermi level can be too high.", "These states are calculated without spin–orbit coupling, which would split In 5p and Sn 5p.", "The remaining notes are on the crystal's structure and ground state.", "r²SCAN puts grey tin, the reference for Sn, about 0.1 eV per atom too far below white tin, the metal (against the real difference in Mehl et al., arXiv:2010.07168). So a metal's formation energy can be about 0.1 eV too high for each Sn atom, as our fit to measured intermetallics also finds, with a wide scatter. That changes its energy above the hull only where elemental Sn is a competing phase."], "structure": {"cell": {"a": 8.909}, "sites": [["Sr", "4a", 0, 0, 0], ["In", "4c", 0.25, 0.25, 0.25], ["Sn", "16e", 0.6258, 0.6258, 0.6258]], "relaxed_in": "r²SCAN", "starting_structure": "a calculated one from the Alexandria database"}, "values": {"filled_shells": {"In 5s": {"electrons_per_atom": 1.7, "centre_eV": -4.49, "lower_mark_eV": -7.0, "upper_mark_eV": -1.5}, "In 5p": {"electrons_per_atom": 1.5, "centre_eV": -3.07, "lower_mark_eV": -8.5, "upper_mark_eV": -0.5}, "Sn 5s": {"electrons_per_atom": 1.6, "centre_eV": -6.83, "lower_mark_eV": -10.2, "upper_mark_eV": -2.0}, "Sn 5p": {"electrons_per_atom": 2.6, "centre_eV": -3.11, "lower_mark_eV": -8.0, "upper_mark_eV": -0.7}}, "states_at_the_fermi_level_per_eV_per_atom": 0.5, "mean_states_per_eV_per_atom_in_ranges_from_the_fermi_level": {"−1.5 to 0 eV": 0.47, "−0.3 to 0 eV": 0.33, "0 to 0.3 eV": 0.5, "0 to 1.5 eV": 0.56}, "shares_at_the_fermi_level_percent": {"Sn 5p": 48, "Sn 5s": 18, "In 5p": 13, "Sr 4d": 9, "In 5s": 5, "the rest": 6}, "states_at_the_fermi_level_per_eV_per_atom_of_its_element": {"Sr 4d": 0.27, "In 5s": 0.15, "In 5p": 0.39, "Sn 5s": 0.14, "Sn 5p": 0.36}}, "ground_state": {"method": "r²SCAN", "program": "our DFT code", "energy_above_hull_meV_per_atom": 147, "magnetic_order": "none"}, "notes_on_the_results": {"notes": ["Within 1.5 eV of the Fermi level the density of states, per eV and atom and averaged over about 0.1 eV, is highest (0.83) at +0.70 eV. Within 1.5 eV of the Fermi level it is lowest (0.31) at −0.20 eV.", "The remaining notes are on the crystal's structure and ground state.", "Another structure of this formula, one from Alexandria in space group Immm, lies 101 meV per atom below the crystal."]}, "run_times": {"this_property": ["Our DFT code, r²SCAN single point with density of states, 2 runs (6 atoms, 7×7×7 k-mesh, 13×13×13 k-mesh for the density of states): 47 s each on 4 vCPUs (Intel Xeon).", "Of these, the runs added for the analysis of the shells (methods run: r²SCAN) used 3.1 vCPU-minutes.", "Of these, the runs added for the analysis of the Fermi level (methods run: r²SCAN) used 3.1 vCPU-minutes.", "A calculation may also rest on runs that weren't added for it."]}}